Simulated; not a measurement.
{"formula": "Sn2P2S6", "space_group": "Pc", "property": "cell", "units": {"volume": "Å³ per atom", "a": "Å", "b": "Å", "c": "Å", "β": "degrees"}, "notes": ["The measured volume is a single paper's, mostly at room temperature, and other papers' can differ from it by 1 or 2%.", "A calculated cell leaves out zero-point and thermal expansion, unless its method names them.", "The starting structure is a measured one from the Crystallography Open Database, with 20 atoms in the primitive cell.", "A method without structure_from relaxed the crystal itself. Its time sums all of its runs on this crystal, with any search of magnetic orders. A method with structure_from starts from that ground state, whose runs its time leaves out, and so does one with relaxed_again_from, which then relaxes the crystal by its own method. Runs on elements and free atoms, which many crystals share, are mostly left out too. Machines differ, so like runs' times can differ severalfold. K-points are counted before symmetry."], "caution": "Some of these results are doubtful; see the notes after them.", "calculated": {"the local density approximation": [{"method": "LDA", "program": "our DFT code", "values": {"volume": 21.1}, "vCPU_hours": 0.36, "longest_run": "Our DFT code, LDA relaxation (20 atoms, 18 k-points, 7 steps): 24 s on 4 vCPUs (Intel Xeon)", "notes_on_the_results": {"notes": ["Its relaxed structure has space group P2_1/c."]}}], "GGAs": [{"method": "AM05", "program": "VASP 6.6.1", "values": {"volume": 23.74, "a": 6.548, "b": 7.572, "c": 11.554, "β": 124.01}}, {"method": "BLYP", "program": "our DFT code", "caution": "Some of these results are doubtful; see the notes after them.", "values": {"volume": 51.68, "a": 6.912, "b": 12.49, "c": 14.394, "β": 123.72}, "vCPU_hours": 1.1, "longest_run": "Our DFT code, BLYP relaxation (20 atoms, 24 k-points, 28 steps): 1.7 min on 16 vCPUs (Intel Xeon)"}, {"method": "PBE", "program": "VASP 6.6.1", "values": {"volume": 25.36, "a": 6.662, "b": 7.702, "c": 11.91, "β": 123.9}}, {"method": "PBE", "program": "our DFT code", "values": {"volume": 25.38, "a": 6.667, "b": 7.701, "c": 11.91, "β": 123.91}, "vCPU_hours": 0.45, "longest_run": "Our DFT code, PBE relaxation (20 atoms, 18 k-points, 8 steps): 28 s on 4 vCPUs (Intel Xeon)"}, {"method": "PBEsol", "program": "our DFT code", "values": {"volume": 22.21, "a": 6.497, "b": 7.445, "c": 11.133, "β": 124.45}, "vCPU_hours": 0.49, "longest_run": "Our DFT code, PBEsol single point with band energies (20 atoms, 24 k-points, bands at 74 k-points): 32 s on 16 vCPUs (Intel Xeon)"}, {"method": "PBEsol", "program": "VASP 6.6.1", "values": {"volume": 22.23, "a": 6.497, "b": 7.445, "c": 11.144, "β": 124.43}}, {"method": "revPBE", "program": "our DFT code", "caution": "Some of these results are doubtful; see the notes after them.", "values": {"volume": 38.8, "a": 6.814, "b": 9.725, "c": 14.243, "β": 124.7}, "vCPU_hours": 0.63, "longest_run": "Our DFT code, revPBE relaxation (20 atoms, 24 k-points, 17 steps): 60 s on 16 vCPUs (Intel Xeon)"}, {"method": "RPBE", "program": "our DFT code", "caution": "Some of these results are doubtful; see the notes after them.", "values": {"volume": 36.41, "a": 6.851, "b": 9.094, "c": 14.298, "β": 125.17}, "vCPU_hours": 0.45, "longest_run": "Our DFT code, RPBE relaxation (20 atoms, 18 k-points, 15 steps): 69 s on 4 vCPUs (Intel Xeon)"}], "GGAs with dispersion forces": [{"method": "BEEF-vdW", "program": "VASP 6.6.1", "values": {"volume": 25.97, "a": 6.715, "b": 7.748, "c": 12.015, "β": 123.8}}, {"method": "optB86b-vdW", "program": "VASP 6.6.1", "values": {"volume": 22.8, "a": 6.563, "b": 7.458, "c": 11.268, "β": 124.21}}, {"method": "optB88-vdW", "program": "VASP 6.6.1", "values": {"volume": 23.51, "a": 6.63, "b": 7.512, "c": 11.401, "β": 124.09}}, {"method": "PBE+D3", "program": "our DFT code", "values": {"volume": 22.01}, "vCPU_hours": 0.44, "longest_run": "Our DFT code, PBE+D3 relaxation (20 atoms, 24 k-points, 9 steps): 40 s on 4 vCPUs (Intel Xeon)", "notes_on_the_results": {"notes": ["Its relaxed structure has space group P2_1/c."]}}, {"method": "rev-vdW-DF2", "program": "VASP 6.6.1", "values": {"volume": 22.94, "a": 6.578, "b": 7.466, "c": 11.293, "β": 124.19}}, {"method": "revPBE+D3", "program": "our DFT code", "values": {"volume": 21.37}, "vCPU_hours": 0.3, "longest_run": "Our DFT code, revPBE+D3 relaxation (20 atoms, 24 k-points, 8 steps): 33 s on 4 vCPUs (Intel Xeon)", "notes_on_the_results": {"notes": ["Its relaxed structure has space group P2_1/c."]}}, {"method": "rVV10", "program": "VASP 6.6.1", "values": {"volume": 23.64, "a": 6.674, "b": 7.523, "c": 11.379, "β": 124.15}}, {"method": "vdW-DF-cx", "program": "VASP 6.6.1", "values": {"volume": 22.16, "a": 6.507, "b": 7.406, "c": 11.133, "β": 124.32}}, {"method": "vdW-DF2", "program": "VASP 6.6.1", "values": {"volume": 26.55, "a": 6.892, "b": 7.771, "c": 11.939, "β": 123.86}}, {"method": "vdW-DF3-opt2", "program": "VASP 6.6.1", "values": {"volume": 22.67, "a": 6.561, "b": 7.439, "c": 11.24, "β": 124.24}}], "meta-GGAs": [{"method": "LAK", "program": "VASP 6.6.1", "caution": "Some of these results are doubtful; see the notes after them.", "values": {"volume": 25.95, "a": 6.729, "b": 7.66, "c": 12.129, "β": 123.86}}, {"method": "MS2", "program": "VASP 6.6.1", "values": {"volume": 23.76, "a": 6.61, "b": 7.61, "c": 11.43, "β": 124.28}}, {"method": "OFR2", "program": "VASP 6.6.1", "values": {"volume": 23.21, "a": 6.531, "b": 7.483, "c": 11.456, "β": 123.99}}, {"method": "r²SCAN", "program": "our DFT code", "values": {"volume": 24.68, "a": 6.601, "b": 7.577, "c": 11.885, "β": 123.88}, "vCPU_hours": 0.49, "longest_run": "Our DFT code, r²SCAN single point (20 atoms, 24 k-points, spin-polarised): 38 s on 4 vCPUs (AMD EPYC)"}, {"method": "r²SCAN", "program": "VASP 6.6.1", "values": {"volume": 24.59, "a": 6.601, "b": 7.577, "c": 11.845, "β": 123.87}}, {"method": "r²SCAN", "program": "ABINIT 10.8.3", "values": {"volume": 24.62, "a": 6.609, "b": 7.581, "c": 11.845, "β": 123.93}}, {"method": "r²SCAN+D3", "program": "our DFT code", "values": {"volume": 23.33, "a": 6.538, "b": 7.463, "c": 11.52, "β": 123.89}, "vCPU_hours": 0.51, "longest_run": "Our DFT code, r²SCAN+D3 single point (20 atoms, 24 k-points, spin-polarised): 41 s on 4 vCPUs (Intel Xeon)"}, {"method": "r²SCAN+D4", "program": "our DFT code", "values": {"volume": 23.83, "a": 6.571, "b": 7.503, "c": 11.647, "β": 123.9}, "vCPU_hours": 0.53, "longest_run": "Our DFT code, r²SCAN+D4 single point with band energies (20 atoms, 24 k-points, bands at 75 k-points): 40 s on 16 vCPUs (Intel Xeon)"}, {"method": "r²SCAN+rVV10", "program": "our DFT code", "values": {"volume": 23.35, "a": 6.541, "b": 7.46, "c": 11.526, "β": 123.87}, "vCPU_hours": 0.72, "longest_run": "Our DFT code, r²SCAN+rVV10 single point with band energies (20 atoms, 24 k-points, bands at 75 k-points): 24 s on 16 vCPUs (AMD EPYC)"}, {"method": "SCAN", "program": "VASP 6.6.1", "values": {"volume": 24.22, "a": 6.587, "b": 7.558, "c": 11.717, "β": 123.86}}], "hybrid functionals": [{"method": "B3LYP", "program": "our DFT code", "caution": "Some of these results are doubtful; see the notes after them.", "values": {"volume": 45.38, "a": 6.822, "b": 11.459, "c": 13.97, "β": 123.8}, "vCPU_hours": 2.7, "longest_run": "Our DFT code, B3LYP relaxation (20 atoms, 12 k-points, 24 steps): 4.2 min on 16 vCPUs (AMD EPYC)"}, {"method": "HSE06", "program": "our DFT code", "caution": "Some of these results are doubtful; see the notes after them.", "values": {"volume": 25.42, "a": 6.601, "b": 7.698, "c": 12.09, "β": 124.16}, "vCPU_hours": 1.4, "longest_run": "Our DFT code, HSE06 relaxation (20 atoms, 12 k-points, 8 steps): 56 s on 16 vCPUs (AMD EPYC)"}, {"method": "HSE06", "program": "VASP 6.6.1", "caution": "Some of these results are doubtful; see the notes after them.", "values": {"volume": 25.29, "a": 6.595, "b": 7.702, "c": 12.03, "β": 124.13}}, {"method": "HSE06+D3", "program": "our DFT code", "values": {"volume": 21.83, "a": 6.434, "b": 7.384, "c": 11.11, "β": 124.17}, "vCPU_hours": 1.4, "longest_run": "Our DFT code, HSE06+D3 relaxation (20 atoms, 12 k-points, 10 steps): 66 s on 16 vCPUs (AMD EPYC)"}, {"method": "HSEsol", "program": "our DFT code", "values": {"volume": 22.97, "a": 6.482, "b": 7.498, "c": 11.402, "β": 124.02}, "vCPU_hours": 5.1, "longest_run": "Our DFT code, HSEsol relaxation (20 atoms, 12 k-points, 11 steps): 14 min on 16 vCPUs (AMD EPYC)"}, {"method": "PBE0", "program": "our DFT code", "caution": "Some of these results are doubtful; see the notes after them.", "values": {"volume": 25.36, "a": 6.599, "b": 7.694, "c": 12.071, "β": 124.16}, "vCPU_hours": 1.6, "longest_run": "Our DFT code, PBE0 relaxation (20 atoms, 12 k-points, 9 steps): 85 s on 16 vCPUs (AMD EPYC)"}, {"method": "r²SCAN0", "program": "our DFT code", "caution": "Some of these results are doubtful; see the notes after them.", "values": {"volume": 24.98, "a": 6.581, "b": 7.572, "c": 12.099, "β": 124.02}, "vCPU_hours": 1.6, "longest_run": "Our DFT code, r²SCAN0 relaxation (20 atoms, 12 k-points, 10 steps): 87 s on 16 vCPUs (AMD EPYC)"}, {"method": "r²SCANh", "program": "our DFT code", "values": {"volume": 24.78, "a": 6.586, "b": 7.585, "c": 11.959, "β": 123.93}, "vCPU_hours": 1.4, "longest_run": "Our DFT code, r²SCANh relaxation (20 atoms, 12 k-points, 9 steps): 82 s on 16 vCPUs (AMD EPYC)"}]}, "without_a_value": [{"methods": ["revTPSS in VASP"], "why": "Our set-up doesn't run it."}, {"methods": ["r²SCAN-L in VASP"], "why": "Our set-up doesn't run it."}], "notes_on_the_results": {"notes_on_several_methods": [{"methods": ["BLYP", "revPBE", "RPBE", "LAK", "B3LYP", "HSE06", "PBE0", "r²SCAN0"], "note": "Its relaxation moved far from the starting structure, so its bonding may differ from the real crystal's."}]}}